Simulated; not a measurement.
{"series": "The asymmetric 49.1° tilt boundary about [111], (0 1 -1)/(-4 5 -1) in cubic conductors", "what_changes": "the conductor", "about": "These values are gathered from the members' own records, and the series may have further members that aren't given here. A pair of members is compared in the methods that have both. The methods disagree on it if two put it in opposite orders, each by more than any stated margin, and it's otherwise too close to tell if one is within that margin. Signs are counted likewise. A percentage is null where the mean size is within the margin. Agreement between methods doesn't show that they're right.", "quantities": [{"quantity": "the specific resistance at 300 K, in fΩ m²", "methods_and_checks": ["Plane-wave DFT, of one flat boundary in a small repeat, which r²SCAN relaxed from learned potentials' proposals. A resistance is from the Landauer transmission, and leaves out the perfect crystals' ballistic one. This method missed its lab check. As a share of what measured polycrystals show for each boundary crossed, which is itself uncertain by up to twofold, the median resistance of three to five clean general boundaries was about 110% in Al, 30% in Cu and 30% in Ni. Against less certain measurements it was about 110% in Ag, 50% in Au and 90% in Mo. In Zn the search gave too few boundaries to compare. Earlier studies by this method missed too, as real boundaries in bulk metals resisted more than the calculated ones. These energies haven't been compared with measurements."], "members": [{"member": "Cu (fcc)", "note": "In r²SCAN another form, within 0.01 J/m² of this one, resists 30% more.", "r²SCAN": 0.196, "PBEsol": 0.196, "LAK": 0.203}, {"member": "Ir (fcc)", "note": "In r²SCAN another form, within 0.03 J/m² of this one, resists 7% more.", "r²SCAN": 0.578, "PBEsol": 0.568, "LAK": 0.603, "PBEsol+SOC": 0.61}, {"member": "Rh (fcc)", "note": "In r²SCAN another form, within 0.03 J/m² of this one, resists 6% more.", "r²SCAN": 0.41, "PBEsol": 0.418, "LAK": 0.398}], "agreement": {"margin": 0.02, "all methods": {"on_each_member's_sign": {"agree": 3, "disagree": 0}, "on_each_pair's_order": {"agree": 3, "disagree": 0}}, "PBEsol against r²SCAN": {"on_each_member's_sign": {"agree": 3, "disagree": 0}, "on_each_pair's_order": {"agree": 3, "disagree": 0}, "mean_difference": -0.000667, "mean_absolute_difference_as_percent_of_the_mean_size": 1.5, "mean_absolute_difference_in_changes_between_members_as_percent_of_their_mean_size": 4.7}, "LAK against r²SCAN": {"on_each_member's_sign": {"agree": 3, "disagree": 0}, "on_each_pair's_order": {"agree": 3, "disagree": 0}, "mean_difference": 0.00667, "mean_absolute_difference_as_percent_of_the_mean_size": 3.7, "mean_absolute_difference_in_changes_between_members_as_percent_of_their_mean_size": 9.7}}}, {"quantity": "the energy, in J/m²", "methods_and_checks": ["Plane-wave DFT, of one flat boundary in a small repeat, which r²SCAN relaxed from learned potentials' proposals. A resistance is from the Landauer transmission, and leaves out the perfect crystals' ballistic one. This method missed its lab check. As a share of what measured polycrystals show for each boundary crossed, which is itself uncertain by up to twofold, the median resistance of three to five clean general boundaries was about 110% in Al, 30% in Cu and 30% in Ni. Against less certain measurements it was about 110% in Ag, 50% in Au and 90% in Mo. In Zn the search gave too few boundaries to compare. Earlier studies by this method missed too, as real boundaries in bulk metals resisted more than the calculated ones. These energies haven't been compared with measurements."], "members": [{"member": "Cu (fcc)", "note": "In r²SCAN another form, within 0.01 J/m² of this one, resists 30% more.", "r²SCAN": 0.97, "PBEsol": 1.01, "RPBE": 0.79}, {"member": "Ir (fcc)", "note": "In r²SCAN another form, within 0.03 J/m² of this one, resists 7% more.", "r²SCAN": 1.74, "PBEsol": 1.91, "RPBE": 1.6}, {"member": "Rh (fcc)", "note": "In r²SCAN another form, within 0.03 J/m² of this one, resists 6% more.", "r²SCAN": 1.53, "PBEsol": 1.7, "RPBE": 1.38}], "agreement": {"margin": 0.03, "all methods": {"on_each_member's_sign": {"agree": 3, "disagree": 0}, "on_each_pair's_order": {"agree": 3, "disagree": 0}}, "PBEsol against r²SCAN": {"on_each_member's_sign": {"agree": 3, "disagree": 0}, "on_each_pair's_order": {"agree": 3, "disagree": 0}, "mean_difference": 0.127, "mean_absolute_difference_as_percent_of_the_mean_size": 9.0, "mean_absolute_difference_in_changes_between_members_as_percent_of_their_mean_size": 16.9}, "RPBE against r²SCAN": {"on_each_member's_sign": {"agree": 3, "disagree": 0}, "on_each_pair's_order": {"agree": 3, "disagree": 0}, "mean_difference": -0.157, "mean_absolute_difference_as_percent_of_the_mean_size": 11.1, "mean_absolute_difference_in_changes_between_members_as_percent_of_their_mean_size": 5.2}}}]}